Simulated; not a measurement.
{"material": "Hf on CdZnTe₂(001)", "family": "semiconductors under one contact", "design": {"semiconductor": "CdZnTe2", "face": "(001)", "contact": "Hf"}, "name": "Hf on CdZnTe₂(001)", "semiconductor": "CdZnTe2", "semiconductor_face": "(001)", "contact": "Hf", "contact_structure": "hcp", "contact_space_group": "P6_3/mmc", "spin": "none, so any magnetic order is left out", "terminating_element": null, "segregated_element": null, "method": "Periodic cells of alternating semiconductor and contact, each with two interfaces and its own orientation of the contact, which takes the strain. The learned potential PET-MAD chose each cell's endings and arrangement. Our DFT code then relaxed all but the semiconductor's middle in r²SCAN (PAW, 480 eV). A barrier joins r²SCAN's Fermi level to the bulk's HSE06 band edges through the electrostatic potential in that middle, with spin–orbit coupling in the valence edge. It and the interface energy are means of the cell's two interfaces. The interface energy is against the bulk semiconductor and the strained contact, whose strain energy is the learned potential's, at the chemical potentials given, which are in the middle of any range that is left free, and against the pure element for any added atoms. That with no reservoir has each cell at the potentials that favour it least, of those that the two crystals allow with the difference between the two mixed elements held as given. A relaxation has settled once its forces are under 0.12 eV/Å and the next step promises under 0.03 eV, or once they are under 0.35 eV/Å and two steps have gained under 0.03 eV.", "check_against_measurements": {"summary": "The calculated electron barriers were compared with 84 published values, for cleanly laid metals and a few silicides on 16 semiconductors, and their difference between two semiconductors under one contact was 0.42 eV off (root mean square), or 0.38 eV without two partly finished cases. Diamond, SiC, GaN and ZnO were then set aside, as their barriers had been 0.6 to 1.2 eV off in separate checks of changing the contact, and on the other eleven it was 0.30 eV off, against 0.58 eV for predicting none, with barriers that were 0.16 eV too low on average, and nearly 0.4 eV on ZnS, ZnTe and CdTe. The difference between two contacts on one III–V crystal was worse than predicting none, and so was that between two nitrides or other such compounds on Si or Ge. On Ge, counting a later comparison, six of the seven contacts that were calculated under 0.35 eV measure 0.49 to 0.60. The ordered alloys, InAs, GaSb, AlSb, AlP, BP, BAs, BeTe, CdSe, the polar faces of CdS, compound contacts on any of these but Si and Ge, hole barriers, interface energies and the effect of changing the face are unchecked.", "properties": {"electron barrier": {"bar": "missed, with an error in a change of 0.42 eV, against a bar of 0.40 and 1.50 for predicting no change, once two partly finished cases are counted", "least_change_taken_as_resolved": "0.45 eV"}}, "failed": {"a barrier's change between two contacts on one III–V crystal": "an error in a change of 0.22 eV, against a bar of 0.40 and 0.17 for predicting no change", "a barrier's change between two nitrides or other such compounds on Si or Ge": "an error in a change of 0.36 eV, against a bar of 0.40 and 0.26 for predicting no change"}}, "notes": ["every interface is clean and at 0 K; the search lets the outer 3 to 4 Å of each crystal mix, which for a reactive metal can take up most or all of the contact, as that may be only 11 Å thick", "the search is short and can miss the lowest arrangement, and the barriers have no image lowering or band bending", "the k-mesh is shifted to leave out the zone's centre, so states at a band's very edge aren't sampled; a negative barrier means that the Fermi level lies in the band, and its size is rough", "VASP supplied the band edges' small steps from the k-mesh to the true extrema, and the spin–orbit shift", "the two mixed elements' chemical potentials differ as the energies of formation of CdTe and ZnTe do, or as nearly as the contact allows", "CdZnTe₂ is an ordered crystal, which stands for the alloy with equal parts", "a parent compound's calculated gap is 0.2 to 0.4 eV too narrow, so this crystal's is probably narrower than the real alloy's"], "caution": "Some of these results are doubtful; see the notes after them.", "electron_barrier_eV": 0.57, "hole_barrier_eV": 0.91, "hse06_band_gap_eV": 1.48, "interface_energy_J_per_m2": 0.21, "interface_energy_with_no_reservoir_J_per_m2": 0.5, "values_are": "means over the cells", "cells_without_a_result": 0, "barrier_standard_error_eV": 0.1, "barrier_standard_error_is": "from the difference between a cell's two interfaces", "chemical_potentials_against_the_elements_eV": {"Cd": -0.56, "Zn": -0.56, "Te": -0.56, "Hf": 0.0}, "cells": [{"contact_face": "(10-10)", "contact_strains_percent": [4.1, -1.0], "area_angstrom2": 99.8, "formula": "Cd20Hf60Te46Zn19", "electron_barrier_eV": 0.77, "hole_barrier_eV": 0.71, "interface_energy_J_per_m2": 0.27, "rough_electron_barriers_at_the_semiconductors_upper_and_lower_faces_from_the_field_in_its_middle_eV": [0.61, 0.93], "depth_of_the_deepest_atom_whose_bonding_differs_from_the_bulks_angstrom": 3.5, "k_mesh": [4, 4, 1], "largest_force_eV_per_angstrom": 0.08, "relaxation_settled": true, "thickest_mixed_layer_angstrom": 1.8, "contact_atoms": 60, "contact_atoms_over_3.6_angstrom_from_the_semiconductors": 34, "structure_from_the_learned_potential": {"lattice_angstrom": [[4.468, 8.936, 0.0], [-8.936, 4.468, 0.0], [0.792, 0.418, 40.548]], "species": ["Hf", "Hf", "Hf", "Hf", "Hf", "Hf", "Hf", "Hf", "Hf", "Hf", "Hf", "Hf", "Hf", "Hf", "Hf", "Hf", "Hf", "Hf", "Te", "Te", "Te", "Te", "Te", "Cd", "Te", "Cd", "Cd", "Cd", "Cd", "Te", "Te", "Te", "Te", "Te", "Zn", "Zn", "Zn", "Zn", "Zn", "Te", "Te", "Te", "Te", "Te", "Cd", "Cd", "Cd", "Cd", "Cd", "Te", "Te", "Te", "Te", "Te", "Zn", "Zn", "Zn", "Zn", "Zn", "Te", "Te", "Te", "Te", "Te", "Cd", "Cd", "Cd", "Cd", "Cd", "Te", "Te", "Te", "Te", "Te", "Zn", "Zn", "Zn", "Zn", "Zn", "Te", "Te", "Te", "Te", "Te", "Cd", "Cd", "Cd", "Cd", "Cd", "Te", "Te", "Te", "Te", "Te", "Zn", "Zn", "Zn", "Zn", "Te", "Hf", "Te", "Te", "Te", "Hf", "Te", "Hf", "Hf", "Hf", "Hf", "Hf", "Hf", "Hf", "Hf", "Hf", "Hf", "Hf", "Hf", "Hf", "Hf", "Hf", "Hf", "Hf", "Hf", "Hf", "Hf", "Hf", "Hf", "Hf", "Hf", "Hf", "Hf", "Hf", "Hf", "Hf", "Hf", "Hf", "Hf", "Hf", "Hf", "Hf", "Hf", "Hf", "Hf", "Hf", "Hf"], "cartesian_positions_angstrom": [[-7.811, 6.246, -17.161], [-1.904, 7.018, -17.153], [-6.339, 9.267, -17.136], [-3.355, 4.018, -17.067], [-4.906, 12.215, -17.05], [-0.374, 9.965, -17.029], [-4.196, 8.035, -15.301], [0.415, 5.988, -15.296], [-5.499, 5.259, -15.278], [-2.63, 11.108, -15.246], [-1.177, 2.856, -15.181], [1.824, 8.886, -15.016], [-7.182, 7.716, -14.625], [-8.506, 4.853, -14.542], [-2.484, 5.603, -14.512], [-1.239, 8.393, -14.445], [-5.628, 10.744, -14.37], [-4.118, 2.536, -14.334], [-3.479, 9.55, -12.911], [-6.289, 3.766, -12.904], [1.382, 5.125, -12.546], [3.35, 8.388, -12.411], [-2.299, 3.701, -12.432], [-4.919, 6.655, -12.49], [0.298, 9.416, -12.387], [0.43, 2.223, -12.124], [-1.667, 6.759, -11.728], [2.327, 6.603, -10.182], [-2.262, 2.367, -9.762], [-4.344, 6.694, -9.618], [0.372, 2.187, -9.262], [-0.214, 6.766, -9.224], [-4.075, 11.098, -9.3], [-0.388, 11.214, -9.254], [-4.501, 4.568, -7.946], [-4.443, 8.841, -7.958], [0.031, -0.174, -7.804], [0.01, 4.5, -7.797], [-0.035, 9.05, -7.775], [-6.702, 4.468, -6.376], [2.234, 4.468, -6.376], [2.234, 8.936, -6.376], [-2.234, 4.468, -6.376], [-2.234, 8.936, -6.376], [-2.234, 11.169, -4.653], [-6.702, 6.702, -4.653], [2.234, 6.702, -4.653], [-2.234, 2.234, -4.653], [-2.234, 6.702, -4.653], [0.0, 11.169, -2.929], [-4.468, 6.702, -2.929], [-4.468, 11.169, -2.929], [0.0, 2.234, -2.929], [0.0, 6.702, -2.929], [-4.468, 4.468, -1.464], [-4.468, 8.936, -1.464], [0.0, 0.0, -1.464], [0.0, 4.468, -1.464], [0.0, 8.936, -1.464], [-6.702, 4.468, 0.0], [2.234, 4.468, 0.0], [2.234, 8.936, 0.0], [-2.234, 4.468, 0.0], [-2.234, 8.936, 0.0], [-2.234, 11.169, 1.724], [-6.702, 6.702, 1.724], [2.234, 6.702, 1.724], [-2.234, 2.234, 1.724], [-2.234, 6.702, 1.724], [0.0, 11.169, 3.447], [-4.468, 6.702, 3.447], [-4.468, 11.169, 3.447], [0.0, 2.234, 3.447], [0.0, 6.702, 3.447], [-4.468, 4.468, 4.912], [-4.468, 8.936, 4.912], [0.0, 0.0, 4.912], [0.0, 4.468, 4.912], [0.0, 8.936, 4.912], [-6.702, 4.468, 6.376], [2.234, 4.468, 6.376], [2.234, 8.936, 6.376], [-2.234, 4.468, 6.376], [-2.234, 8.936, 6.376], [-2.267, 11.188, 8.069], [-6.666, 6.703, 8.101], [2.322, 6.663, 8.081], [-2.199, 2.263, 8.098], [-2.36, 6.728, 8.129], [-4.428, 11.136, 9.778], [-0.028, 6.473, 9.701], [0.01, 11.013, 9.778], [-4.586, 6.889, 10.063], [0.11, 2.301, 10.039], [3.426, 8.883, 10.658], [-4.521, 4.431, 10.798], [1.058, 8.659, 10.924], [0.012, 4.682, 11.702], [-6.794, 4.325, 12.424], [-6.9, 7.29, 12.471], [-5.374, 9.802, 12.891], [-2.648, 4.262, 12.864], [-0.978, 7.871, 12.949], [1.134, 6.157, 14.244], [2.686, 9.395, 14.312], [-0.234, 3.507, 14.401], [-4.833, 5.574, 14.39], [-3.268, 8.663, 14.568], [-1.862, 11.499, 14.654], [-7.779, 5.357, 15.083], [-1.771, 6.019, 15.2], [-6.282, 8.101, 15.29], [-4.75, 11.345, 15.343], [-3.385, 2.938, 15.367], [-0.208, 9.091, 15.426], [0.425, 4.878, 17.074], [-5.584, 4.199, 17.072], [-1.13, 1.744, 17.103], [-4.038, 7.028, 17.112], [1.92, 7.807, 17.144], [-2.586, 9.992, 17.185], [-5.532, 9.694, 17.929], [-1.057, 7.458, 17.942], [-7.092, 6.723, 17.968], [-2.544, 4.434, 17.912], [-4.014, 12.645, 18.012], [0.386, 10.496, 18.054], [-3.322, 8.528, 19.861], [1.155, 6.314, 19.844], [-4.818, 5.542, 19.842], [-0.362, 3.31, 19.865], [-1.823, 11.551, 19.922], [2.644, 9.29, 19.864], [-6.31, 8.184, 20.674], [-1.818, 5.92, 20.683], [-7.792, 5.194, 20.728], [-3.312, 2.962, 20.765], [-4.803, 11.154, 20.707], [-0.342, 8.932, 20.716], [-4.07, 7.037, 22.527], [0.402, 4.814, 22.645], [-5.563, 4.061, 22.659], [-1.078, 1.84, 22.637], [-2.56, 10.057, 22.632], [1.88, 7.804, 22.58]]}, "structure_relaxed_in_r2scan": {"lattice_angstrom": [[4.468, 8.936, 0.0], [-8.936, 4.468, 0.0], [0.801, 0.415, 40.579]], "species": ["Hf", "Hf", "Hf", "Hf", "Hf", "Hf", "Hf", "Hf", "Hf", "Hf", "Hf", "Hf", "Hf", "Hf", "Hf", "Hf", "Hf", "Hf", "Te", "Te", "Te", "Te", "Te", "Cd", "Te", "Cd", "Cd", "Cd", "Cd", "Te", "Te", "Te", "Te", "Te", "Zn", "Zn", "Zn", "Zn", "Zn", "Te", "Te", "Te", "Te", "Te", "Cd", "Cd", "Cd", "Cd", "Cd", "Te", "Te", "Te", "Te", "Te", "Zn", "Zn", "Zn", "Zn", "Zn", "Te", "Te", "Te", "Te", "Te", "Cd", "Cd", "Cd", "Cd", "Cd", "Te", "Te", "Te", "Te", "Te", "Zn", "Zn", "Zn", "Zn", "Zn", "Te", "Te", "Te", "Te", "Te", "Cd", "Cd", "Cd", "Cd", "Cd", "Te", "Te", "Te", "Te", "Te", "Zn", "Zn", "Zn", "Zn", "Te", "Hf", "Te", "Te", "Te", "Hf", "Te", "Hf", "Hf", "Hf", "Hf", "Hf", "Hf", "Hf", "Hf", "Hf", "Hf", "Hf", "Hf", "Hf", "Hf", "Hf", "Hf", "Hf", "Hf", "Hf", "Hf", "Hf", "Hf", "Hf", "Hf", "Hf", "Hf", "Hf", "Hf", "Hf", "Hf", "Hf", "Hf", "Hf", "Hf", "Hf", "Hf", "Hf", "Hf", "Hf", "Hf"], "cartesian_positions_angstrom": [[-7.83, 6.258, -17.173], [-1.921, 7.029, -17.189], [-6.331, 9.259, -17.16], [-3.368, 4.045, -17.12], [-4.908, 12.223, -17.101], [-0.357, 10.01, -17.093], [-4.183, 8.043, -15.324], [0.4, 5.96, -15.278], [-5.523, 5.266, -15.307], [-2.634, 11.119, -15.302], [-1.189, 2.844, -15.21], [1.837, 8.902, -15.017], [-7.202, 7.697, -14.618], [-8.519, 4.883, -14.56], [-2.491, 5.613, -14.562], [-1.199, 8.394, -14.555], [-5.63, 10.724, -14.416], [-4.114, 2.577, -14.399], [-3.433, 9.548, -12.952], [-6.292, 3.768, -12.932], [1.536, 5.059, -12.494], [3.346, 8.341, -12.436], [-2.322, 3.721, -12.472], [-4.856, 6.686, -12.492], [0.293, 9.466, -12.443], [0.354, 2.201, -12.14], [-1.154, 6.665, -12.029], [2.307, 6.659, -10.075], [-2.248, 2.367, -9.766], [-4.378, 6.697, -9.603], [0.385, 2.176, -9.256], [-0.273, 6.77, -9.256], [-4.076, 11.093, -9.29], [-0.377, 11.227, -9.259], [-4.513, 4.578, -7.957], [-4.451, 8.834, -7.964], [0.027, -0.178, -7.802], [0.007, 4.5, -7.809], [-0.034, 9.076, -7.786], [-6.702, 4.468, -6.376], [2.234, 4.468, -6.376], [2.234, 8.936, -6.376], [-2.234, 4.468, -6.376], [-2.234, 8.936, -6.376], [-2.234, 11.169, -4.653], [-6.702, 6.702, -4.653], [2.234, 6.702, -4.653], [-2.234, 2.234, -4.653], [-2.234, 6.702, -4.653], [0.0, 11.169, -2.929], [-4.468, 6.702, -2.929], [-4.468, 11.169, -2.929], [0.0, 2.234, -2.929], [0.0, 6.702, -2.929], [-4.468, 4.468, -1.464], [-4.468, 8.936, -1.464], [0.0, 0.0, -1.464], [0.0, 4.468, -1.464], [0.0, 8.936, -1.464], [-6.702, 4.468, 0.0], [2.234, 4.468, 0.0], [2.234, 8.936, 0.0], [-2.234, 4.468, 0.0], [-2.234, 8.936, 0.0], [-2.234, 11.169, 1.724], [-6.702, 6.702, 1.724], [2.234, 6.702, 1.724], [-2.234, 2.234, 1.724], [-2.234, 6.702, 1.724], [0.0, 11.169, 3.447], [-4.468, 6.702, 3.447], [-4.468, 11.169, 3.447], [0.0, 2.234, 3.447], [0.0, 6.702, 3.447], [-4.468, 4.468, 4.912], [-4.468, 8.936, 4.912], [0.0, 0.0, 4.912], [0.0, 4.468, 4.912], [0.0, 8.936, 4.912], [-6.702, 4.468, 6.376], [2.234, 4.468, 6.376], [2.234, 8.936, 6.376], [-2.234, 4.468, 6.376], [-2.234, 8.936, 6.376], [-2.244, 11.188, 8.065], [-6.669, 6.695, 8.117], [2.328, 6.66, 8.082], [-2.22, 2.264, 8.102], [-2.346, 6.724, 8.126], [-4.414, 11.172, 9.773], [-0.013, 6.48, 9.716], [0.003, 11.005, 9.797], [-4.552, 6.893, 10.027], [0.087, 2.334, 10.016], [3.432, 8.906, 10.664], [-4.537, 4.45, 10.776], [1.07, 8.657, 10.942], [-0.019, 4.652, 11.691], [-6.767, 4.392, 12.413], [-6.885, 7.318, 12.509], [-5.339, 9.806, 12.869], [-2.68, 4.191, 12.899], [-1.031, 7.854, 12.96], [1.11, 6.094, 14.105], [2.651, 9.347, 14.337], [-0.243, 3.499, 14.412], [-4.836, 5.569, 14.445], [-3.315, 8.624, 14.626], [-1.89, 11.5, 14.613], [-7.777, 5.342, 15.05], [-1.77, 5.995, 15.204], [-6.268, 8.119, 15.287], [-4.755, 11.335, 15.352], [-3.425, 2.871, 15.383], [-0.248, 9.062, 15.43], [0.471, 4.941, 17.05], [-5.628, 4.137, 17.106], [-1.14, 1.716, 17.086], [-4.063, 6.992, 17.143], [1.906, 7.825, 17.169], [-2.534, 10.069, 17.191], [-5.493, 9.685, 17.95], [-1.079, 7.476, 17.97], [-7.112, 6.721, 17.952], [-2.549, 4.409, 17.871], [-4.053, 12.64, 18.042], [0.389, 10.509, 18.081], [-3.323, 8.554, 19.899], [1.155, 6.312, 19.856], [-4.812, 5.558, 19.827], [-0.363, 3.329, 19.858], [-1.829, 11.544, 19.917], [2.642, 9.304, 19.905], [-6.321, 8.184, 20.677], [-1.813, 5.926, 20.668], [-7.783, 5.208, 20.713], [-3.31, 2.98, 20.763], [-4.808, 11.172, 20.73], [-0.333, 8.93, 20.717], [-4.082, 7.032, 22.534], [0.405, 4.83, 22.676], [-5.563, 4.086, 22.648], [-1.062, 1.862, 22.644], [-2.553, 10.07, 22.624], [1.868, 7.797, 22.641]]}}, {"contact_face": "(10-10)", "contact_strains_percent": [4.4, -1.2], "area_angstrom2": 99.8, "formula": "Cd20Hf55Te47Zn19", "electron_barrier_eV": 0.62, "hole_barrier_eV": 0.86, "interface_energy_J_per_m2": 0.31, "rough_electron_barriers_at_the_semiconductors_upper_and_lower_faces_from_the_field_in_its_middle_eV": [0.71, 0.52], "k_mesh": [4, 2, 1], "largest_force_eV_per_angstrom": 0.114, "relaxation_settled": true, "thickest_mixed_layer_angstrom": 0.7, "contact_atoms": 55, "contact_atoms_over_3.6_angstrom_from_the_semiconductors": 28, "structure_from_the_learned_potential": {"lattice_angstrom": [[4.468, 4.468, 0.0], [-13.403, 8.936, 0.0], [3.42, -4.347, 40.419]], "species": ["Hf", "Hf", "Hf", "Hf", "Hf", "Hf", "Hf", "Hf", "Hf", "Hf", "Hf", "Hf", "Hf", "Hf", "Te", "Te", "Hf", "Hf", "Te", "Te", "Te", "Cd", "Te", "Cd", "Cd", "Cd", "Cd", "Te", "Te", "Te", "Te", "Te", "Zn", "Zn", "Zn", "Zn", "Zn", "Te", "Te", "Te", "Te", "Te", "Cd", "Cd", "Cd", "Cd", "Cd", "Te", "Te", "Te", "Te", "Te", "Zn", "Zn", "Zn", "Zn", "Zn", "Te", "Te", "Te", "Te", "Te", "Cd", "Cd", "Cd", "Cd", "Cd", "Te", "Te", "Te", "Te", "Te", "Zn", "Zn", "Zn", "Zn", "Zn", "Te", "Te", "Te", "Te", "Te", "Cd", "Cd", "Cd", "Cd", "Cd", "Te", "Te", "Te", "Te", "Te", "Zn", "Zn", "Zn", "Te", "Te", "Te", "Zn", "Te", "Hf", "Te", "Hf", "Te", "Hf", "Hf", "Hf", "Hf", "Hf", "Hf", "Hf", "Hf", "Hf", "Hf", "Hf", "Hf", "Hf", "Hf", "Hf", "Hf", "Hf", "Hf", "Hf", "Hf", "Hf", "Hf", "Hf", "Hf", "Hf", "Hf", "Hf", "Hf", "Hf", "Hf", "Hf", "Hf", "Hf", "Hf", "Hf", "Hf", "Hf"], "cartesian_positions_angstrom": [[-7.681, 6.242, -17.187], [-9.265, 12.183, -17.23], [-5.425, 8.51, -17.162], [0.463, 6.989, -17.169], [-11.399, 9.871, -17.111], [-1.756, 4.744, -17.146], [2.344, 5.18, -15.486], [0.158, 2.838, -15.458], [-7.607, 10.219, -15.417], [-5.666, 4.472, -15.384], [-3.536, 6.66, -15.353], [-9.711, 7.929, -15.127], [-6.578, 7.363, -14.644], [-4.043, 9.523, -14.5], [-12.811, 8.724, -14.527], [-2.74, 3.582, -14.456], [-10.4, 11.011, -14.42], [-0.504, 5.789, -14.441], [1.28, 4.052, -12.959], [-2.13, 7.648, -12.896], [-6.324, 9.8, -12.86], [-4.969, 6.132, -12.517], [-9.975, 9.172, -12.272], [-7.875, 6.838, -12.005], [-6.798, 11.599, -10.642], [2.048, 2.232, -10.67], [-2.181, 6.728, -9.964], [-4.805, 6.571, -9.477], [0.388, 6.653, -9.381], [-8.81, 6.702, -9.292], [-0.335, 2.272, -9.38], [-9.029, 11.313, -9.112], [-8.925, 8.945, -7.807], [-4.45, 4.333, -7.849], [-4.488, 8.889, -7.868], [-0.014, 0.231, -7.771], [0.026, 4.44, -7.874], [-11.169, 8.936, -6.376], [-2.234, 8.936, -6.376], [-6.702, 8.936, -6.376], [2.234, 4.468, -6.376], [-2.234, 4.468, -6.376], [-6.702, 11.169, -4.653], [-2.234, 6.702, -4.653], [-6.702, 6.702, -4.653], [-11.169, 11.169, -4.653], [-2.234, 2.234, -4.653], [-8.936, 6.702, -2.929], [0.0, 6.702, -2.929], [-4.468, 6.702, -2.929], [-8.936, 11.169, -2.929], [0.0, 2.234, -2.929], [-8.936, 8.936, -1.464], [-4.468, 4.468, -1.464], [-4.468, 8.936, -1.464], [0.0, 0.0, -1.464], [0.0, 4.468, -1.464], [-11.169, 8.936, 0.0], [-2.234, 8.936, 0.0], [-6.702, 8.936, 0.0], [2.234, 4.468, 0.0], [-2.234, 4.468, 0.0], [-6.702, 11.169, 1.724], [-2.234, 6.702, 1.724], [-6.702, 6.702, 1.724], [-11.169, 11.169, 1.724], [-2.234, 2.234, 1.724], [-8.936, 6.702, 3.447], [0.0, 6.702, 3.447], [-4.468, 6.702, 3.447], [-8.936, 11.169, 3.447], [0.0, 2.234, 3.447], [-8.936, 8.936, 4.912], [-4.468, 4.468, 4.912], [-4.468, 8.936, 4.912], [0.0, 0.0, 4.912], [0.0, 4.468, 4.912], [-11.169, 8.936, 6.376], [-2.234, 8.936, 6.376], [-6.702, 8.936, 6.376], [2.234, 4.468, 6.376], [-2.234, 4.468, 6.376], [-6.509, 11.142, 8.107], [-2.052, 6.698, 8.078], [-6.757, 6.697, 8.137], [-11.264, 11.171, 8.051], [-2.385, 2.261, 8.108], [-0.056, 2.544, 9.754], [-4.376, 6.586, 9.722], [-0.0, 6.502, 9.958], [-8.922, 6.85, 9.964], [-8.974, 11.034, 9.831], [-13.267, 9.045, 10.131], [-4.142, 8.911, 10.893], [-4.507, 4.33, 11.119], [-6.327, 8.742, 12.498], [-1.966, 3.964, 12.501], [-11.713, 9.262, 12.484], [-9.14, 11.01, 12.518], [-6.753, 4.644, 12.762], [-0.201, 2.228, 13.783], [1.988, 4.502, 13.952], [-9.88, 7.447, 14.149], [-3.908, 6.082, 14.454], [-7.718, 9.747, 14.599], [-6.847, 6.735, 14.909], [-4.512, 9.024, 14.931], [-8.413, 12.64, 14.972], [-10.628, 10.432, 14.978], [-1.004, 5.238, 15.038], [-3.191, 3.036, 15.051], [-1.286, 1.153, 16.649], [0.926, 3.371, 16.66], [-6.462, 10.879, 16.883], [-5.047, 4.848, 16.924], [-8.848, 8.514, 16.885], [-2.767, 7.127, 16.949], [-11.779, 9.365, 17.729], [-2.025, 4.105, 17.728], [-5.793, 7.898, 17.674], [-9.478, 11.533, 17.672], [0.186, 6.361, 17.651], [-7.942, 5.581, 17.664], [-0.184, 2.277, 19.498], [-3.94, 5.981, 19.585], [-7.644, 9.684, 19.582], [2.057, 4.501, 19.469], [-1.677, 8.204, 19.599], [-9.891, 7.47, 19.567], [-10.637, 10.466, 20.49], [-0.912, 5.23, 20.507], [-4.647, 8.951, 20.496], [-8.4, 12.706, 20.49], [-3.155, 3.023, 20.495], [-6.916, 6.714, 20.489], [0.974, 3.408, 22.34], [-2.837, 7.037, 22.375], [-6.518, 10.817, 22.269], [-1.283, 1.19, 22.296], [-5.084, 4.826, 22.355], [-8.772, 8.576, 22.318]]}, "structure_relaxed_in_r2scan": {"lattice_angstrom": [[4.468, 4.468, 0.0], [-13.403, 8.936, 0.0], [3.444, -4.324, 40.382]], "species": ["Hf", "Hf", "Hf", "Hf", "Hf", "Hf", "Hf", "Hf", "Hf", "Hf", "Hf", "Hf", "Hf", "Hf", "Te", "Te", "Hf", "Hf", "Te", "Te", "Te", "Cd", "Te", "Cd", "Cd", "Cd", "Cd", "Te", "Te", "Te", "Te", "Te", "Zn", "Zn", "Zn", "Zn", "Zn", "Te", "Te", "Te", "Te", "Te", "Cd", "Cd", "Cd", "Cd", "Cd", "Te", "Te", "Te", "Te", "Te", "Zn", "Zn", "Zn", "Zn", "Zn", "Te", "Te", "Te", "Te", "Te", "Cd", "Cd", "Cd", "Cd", "Cd", "Te", "Te", "Te", "Te", "Te", "Zn", "Zn", "Zn", "Zn", "Zn", "Te", "Te", "Te", "Te", "Te", "Cd", "Cd", "Cd", "Cd", "Cd", "Te", "Te", "Te", "Te", "Te", "Zn", "Zn", "Zn", "Te", "Te", "Te", "Zn", "Te", "Hf", "Te", "Hf", "Te", "Hf", "Hf", "Hf", "Hf", "Hf", "Hf", "Hf", "Hf", "Hf", "Hf", "Hf", "Hf", "Hf", "Hf", "Hf", "Hf", "Hf", "Hf", "Hf", "Hf", "Hf", "Hf", "Hf", "Hf", "Hf", "Hf", "Hf", "Hf", "Hf", "Hf", "Hf", "Hf", "Hf", "Hf", "Hf", "Hf", "Hf"], "cartesian_positions_angstrom": [[-7.681, 6.238, -17.232], [-9.242, 12.155, -17.202], [-5.427, 8.47, -17.234], [0.477, 6.946, -17.145], [-11.432, 9.823, -17.068], [-1.782, 4.696, -17.124], [2.388, 5.23, -15.508], [0.135, 2.806, -15.472], [-7.6, 10.183, -15.378], [-5.635, 4.5, -15.382], [-3.556, 6.664, -15.384], [-9.815, 7.88, -15.093], [-6.554, 7.34, -14.698], [-4.048, 9.505, -14.586], [-12.834, 8.7, -14.508], [-2.756, 3.622, -14.45], [-10.417, 10.934, -14.512], [-0.477, 5.797, -14.458], [1.293, 4.043, -12.996], [-2.13, 7.603, -12.9], [-6.3, 9.714, -12.849], [-5.002, 6.123, -12.556], [-9.992, 9.166, -12.265], [-7.927, 6.849, -12.097], [-6.786, 11.58, -10.65], [2.046, 2.211, -10.706], [-2.2, 6.705, -9.973], [-4.818, 6.583, -9.455], [0.376, 6.664, -9.382], [-8.794, 6.696, -9.306], [-0.323, 2.286, -9.378], [-9.03, 11.318, -9.12], [-8.925, 8.942, -7.826], [-4.457, 4.34, -7.855], [-4.49, 8.89, -7.877], [-0.008, 0.241, -7.779], [0.026, 4.459, -7.882], [-11.169, 8.936, -6.376], [-2.234, 8.936, -6.376], [-6.702, 8.936, -6.376], [2.234, 4.468, -6.376], [-2.234, 4.468, -6.376], [-6.702, 11.169, -4.653], [-2.234, 6.702, -4.653], [-6.702, 6.702, -4.653], [-11.169, 11.169, -4.653], [-2.234, 2.234, -4.653], [-8.936, 6.702, -2.929], [0.0, 6.702, -2.929], [-4.468, 6.702, -2.929], [-8.936, 11.169, -2.929], [0.0, 2.234, -2.929], [-8.936, 8.936, -1.464], [-4.468, 4.468, -1.464], [-4.468, 8.936, -1.464], [0.0, 0.0, -1.464], [0.0, 4.468, -1.464], [-11.169, 8.936, 0.0], [-2.234, 8.936, 0.0], [-6.702, 8.936, 0.0], [2.234, 4.468, 0.0], [-2.234, 4.468, 0.0], [-6.702, 11.169, 1.724], [-2.234, 6.702, 1.724], [-6.702, 6.702, 1.724], [-11.169, 11.169, 1.724], [-2.234, 2.234, 1.724], [-8.936, 6.702, 3.447], [0.0, 6.702, 3.447], [-4.468, 6.702, 3.447], [-8.936, 11.169, 3.447], [0.0, 2.234, 3.447], [-8.936, 8.936, 4.912], [-4.468, 4.468, 4.912], [-4.468, 8.936, 4.912], [0.0, 0.0, 4.912], [0.0, 4.468, 4.912], [-11.169, 8.936, 6.376], [-2.234, 8.936, 6.376], [-6.702, 8.936, 6.376], [2.234, 4.468, 6.376], [-2.234, 4.468, 6.376], [-6.5, 11.136, 8.112], [-2.058, 6.698, 8.092], [-6.729, 6.7, 8.147], [-11.263, 11.173, 8.051], [-2.367, 2.269, 8.131], [-0.034, 2.508, 9.795], [-4.364, 6.606, 9.755], [0.0, 6.521, 9.956], [-8.899, 6.86, 9.941], [-8.987, 10.986, 9.821], [-13.259, 8.996, 10.113], [-4.078, 8.944, 10.922], [-4.525, 4.344, 11.157], [-6.252, 8.842, 12.576], [-2.004, 3.9, 12.548], [-11.709, 9.124, 12.482], [-9.245, 10.994, 12.505], [-6.707, 4.667, 12.797], [-0.202, 2.098, 13.709], [1.866, 4.443, 13.928], [-9.892, 7.386, 14.199], [-3.879, 6.142, 14.454], [-7.839, 9.799, 14.59], [-6.82, 6.8, 14.937], [-4.504, 9.056, 14.99], [-8.525, 12.598, 14.959], [-10.694, 10.359, 14.991], [-1.064, 5.196, 15.071], [-3.23, 2.971, 15.06], [-1.269, 1.189, 16.542], [0.957, 3.395, 16.66], [-6.463, 10.836, 16.9], [-5.047, 4.848, 16.904], [-8.822, 8.494, 16.9], [-2.775, 7.141, 16.968], [-11.791, 9.33, 17.708], [-2.062, 4.108, 17.721], [-5.802, 7.898, 17.736], [-9.507, 11.513, 17.658], [0.181, 6.346, 17.669], [-7.95, 5.597, 17.719], [-0.18, 2.289, 19.48], [-3.941, 5.981, 19.59], [-7.661, 9.701, 19.618], [2.078, 4.517, 19.47], [-1.664, 8.214, 19.601], [-9.875, 7.481, 19.583], [-10.649, 10.458, 20.478], [-0.905, 5.232, 20.424], [-4.624, 8.954, 20.457], [-8.399, 12.691, 20.45], [-3.158, 3.015, 20.432], [-6.903, 6.713, 20.497], [0.99, 3.433, 22.308], [-2.806, 7.047, 22.332], [-6.498, 10.84, 22.222], [-1.268, 1.218, 22.237], [-5.077, 4.846, 22.352], [-8.748, 8.596, 22.34]]}}, {"contact_face": "(10-10)", "contact_strains_percent": [-1.2, -6.0], "area_angstrom2": 59.9, "formula": "Cd11Hf39Te27Zn12", "electron_barrier_eV": 0.57, "hole_barrier_eV": 0.9, "interface_energy_J_per_m2": 0.01, "rough_electron_barriers_at_the_semiconductors_upper_and_lower_faces_from_the_field_in_its_middle_eV": [0.87, 0.27], "k_mesh": [4, 4, 1], "largest_force_eV_per_angstrom": 0.076, "relaxation_settled": true, "thickest_mixed_layer_angstrom": 1.2, "contact_atoms": 39, "contact_atoms_over_3.6_angstrom_from_the_semiconductors": 24, "structure_from_the_learned_potential": {"lattice_angstrom": [[4.468, 4.468, 0.0], [-8.936, 4.468, 0.0], [-0.041, 1.173, 40.909]], "species": ["Hf", "Hf", "Hf", "Hf", "Hf", "Hf", "Hf", "Hf", "Hf", "Hf", "Hf", "Te", "Te", "Te", "Hf", "Cd", "Cd", "Te", "Te", "Te", "Zn", "Zn", "Zn", "Te", "Te", "Te", "Cd", "Cd", "Cd", "Te", "Te", "Te", "Zn", "Zn", "Zn", "Te", "Te", "Te", "Cd", "Cd", "Cd", "Te", "Te", "Te", "Zn", "Zn", "Zn", "Te", "Te", "Te", "Cd", "Cd", "Cd", "Te", "Te", "Te", "Zn", "Zn", "Zn", "Te", "Te", "Te", "Hf", "Hf", "Hf", "Hf", "Hf", "Hf", "Hf", "Hf", "Hf", "Hf", "Hf", "Hf", "Hf", "Hf", "Hf", "Hf", "Hf", "Hf", "Hf", "Hf", "Hf", "Hf", "Hf", "Hf", "Hf", "Hf", "Hf"], "cartesian_positions_angstrom": [[-3.113, 5.308, -16.467], [-5.368, 3.051, -16.419], [-1.041, 1.431, -16.377], [2.027, 2.829, -16.298], [-0.163, 4.647, -15.615], [-3.747, 8.203, -15.585], [-2.976, 2.922, -14.515], [-5.44, 5.341, -14.38], [-2.041, 6.338, -13.881], [2.761, 4.367, -13.776], [0.299, 2.218, -13.758], [-7.787, 4.169, -12.663], [0.208, 5.033, -12.635], [-3.708, 4.525, -12.15], [-2.122, 2.231, -11.47], [2.462, 2.562, -11.361], [-2.211, 6.668, -10.615], [0.001, 2.221, -9.497], [-4.222, 2.195, -9.269], [-4.611, 6.727, -9.175], [-4.465, 4.451, -7.79], [-0.008, 0.064, -7.82], [0.006, 4.394, -7.845], [-6.702, 4.468, -6.376], [2.234, 4.468, -6.376], [-2.234, 4.468, -6.376], [-2.234, 6.702, -4.653], [2.234, 2.234, -4.653], [-2.234, 2.234, -4.653], [-4.468, 2.234, -2.929], [-4.468, 6.702, -2.929], [0.0, 2.234, -2.929], [-4.468, 4.468, -1.464], [0.0, 0.0, -1.464], [0.0, 4.468, -1.464], [-6.702, 4.468, 0.0], [2.234, 4.468, 0.0], [-2.234, 4.468, 0.0], [-2.234, 6.702, 1.724], [2.234, 2.234, 1.724], [-2.234, 2.234, 1.724], [-4.468, 2.234, 3.447], [-4.468, 6.702, 3.447], [0.0, 2.234, 3.447], [-4.468, 4.468, 4.912], [0.0, 0.0, 4.912], [0.0, 4.468, 4.912], [-6.702, 4.468, 6.376], [2.234, 4.468, 6.376], [-2.234, 4.468, 6.376], [-2.269, 6.68, 8.136], [2.412, 2.201, 8.104], [-2.36, 2.214, 8.062], [-4.492, 2.563, 9.809], [0.015, 2.312, 9.687], [-4.446, 7.155, 9.893], [-0.147, 4.673, 10.672], [-4.57, 6.089, 12.23], [-0.009, 1.463, 12.171], [-2.189, 4.153, 12.479], [1.816, 4.439, 12.957], [-6.267, 3.634, 13.022], [-0.412, 5.873, 14.197], [-6.937, 6.13, 14.24], [-4.597, 8.252, 14.234], [-1.39, 2.458, 14.754], [-3.834, 4.918, 14.794], [1.458, 4.162, 15.956], [-6.586, 3.274, 15.988], [0.488, 0.954, 16.733], [-5.339, 6.791, 16.747], [-3.716, 2.544, 16.757], [-1.462, 4.807, 16.813], [-1.919, 0.98, 18.656], [-5.287, 4.351, 18.647], [0.26, 3.207, 18.747], [-3.071, 6.543, 18.758], [-8.067, 4.871, 19.729], [-2.525, 3.737, 19.791], [-5.896, 7.132, 19.736], [-0.262, 6.009, 19.721], [-0.822, 2.053, 21.536], [-4.221, 5.419, 21.499], [1.387, 4.341, 21.583], [-6.403, 3.21, 21.575], [-6.983, 6.04, 22.646], [-1.409, 4.864, 22.536], [-4.747, 8.212, 22.536], [-3.575, 2.657, 22.661]]}, "structure_relaxed_in_r2scan": {"lattice_angstrom": [[4.468, 4.468, 0.0], [-8.936, 4.468, 0.0], [-0.025, 1.199, 40.955]], "species": ["Hf", "Hf", "Hf", "Hf", "Hf", "Hf", "Hf", "Hf", "Hf", "Hf", "Hf", "Te", "Te", "Te", "Hf", "Cd", "Cd", "Te", "Te", "Te", "Zn", "Zn", "Zn", "Te", "Te", "Te", "Cd", "Cd", "Cd", "Te", "Te", "Te", "Zn", "Zn", "Zn", "Te", "Te", "Te", "Cd", "Cd", "Cd", "Te", "Te", "Te", "Zn", "Zn", "Zn", "Te", "Te", "Te", "Cd", "Cd", "Cd", "Te", "Te", "Te", "Zn", "Zn", "Zn", "Te", "Te", "Te", "Hf", "Hf", "Hf", "Hf", "Hf", "Hf", "Hf", "Hf", "Hf", "Hf", "Hf", "Hf", "Hf", "Hf", "Hf", "Hf", "Hf", "Hf", "Hf", "Hf", "Hf", "Hf", "Hf", "Hf", "Hf", "Hf", "Hf"], "cartesian_positions_angstrom": [[-3.13, 5.304, -16.522], [-5.386, 3.04, -16.482], [-1.006, 1.503, -16.34], [2.056, 2.854, -16.274], [-0.203, 4.633, -15.623], [-3.738, 8.215, -15.596], [-3.031, 2.929, -14.56], [-5.445, 5.325, -14.425], [-2.051, 6.312, -13.94], [2.769, 4.407, -13.766], [0.383, 2.227, -13.757], [-7.772, 4.152, -12.672], [0.194, 5.041, -12.628], [-3.748, 4.514, -12.203], [-2.122, 2.257, -11.507], [2.569, 2.552, -11.418], [-2.223, 6.598, -10.58], [-0.018, 2.245, -9.514], [-4.217, 2.207, -9.271], [-4.617, 6.72, -9.142], [-4.463, 4.438, -7.787], [-0.013, 0.093, -7.847], [0.002, 4.405, -7.864], [-6.702, 4.468, -6.376], [2.234, 4.468, -6.376], [-2.234, 4.468, -6.376], [-2.234, 6.702, -4.653], [2.234, 2.234, -4.653], [-2.234, 2.234, -4.653], [-4.468, 2.234, -2.929], [-4.468, 6.702, -2.929], [0.0, 2.234, -2.929], [-4.468, 4.468, -1.464], [0.0, 0.0, -1.464], [0.0, 4.468, -1.464], [-6.702, 4.468, 0.0], [2.234, 4.468, 0.0], [-2.234, 4.468, 0.0], [-2.234, 6.702, 1.724], [2.234, 2.234, 1.724], [-2.234, 2.234, 1.724], [-4.468, 2.234, 3.447], [-4.468, 6.702, 3.447], [0.0, 2.234, 3.447], [-4.468, 4.468, 4.912], [0.0, 0.0, 4.912], [0.0, 4.468, 4.912], [-6.702, 4.468, 6.376], [2.234, 4.468, 6.376], [-2.234, 4.468, 6.376], [-2.28, 6.684, 8.136], [2.413, 2.201, 8.12], [-2.371, 2.214, 8.059], [-4.498, 2.574, 9.794], [0.001, 2.248, 9.69], [-4.442, 7.129, 9.898], [-0.241, 4.653, 10.498], [-4.464, 6.067, 12.257], [-0.109, 1.617, 12.246], [-2.14, 4.159, 12.482], [1.814, 4.43, 12.992], [-6.27, 3.608, 13.046], [-0.409, 5.855, 14.288], [-6.89, 6.145, 14.229], [-4.577, 8.307, 14.224], [-1.423, 2.45, 14.785], [-3.83, 4.891, 14.822], [1.464, 4.177, 16.009], [-6.575, 3.284, 16.008], [0.47, 0.989, 16.714], [-5.311, 6.775, 16.719], [-3.711, 2.549, 16.826], [-1.45, 4.804, 16.847], [-1.919, 0.999, 18.719], [-5.277, 4.35, 18.699], [0.253, 3.215, 18.787], [-3.068, 6.521, 18.772], [-8.071, 4.866, 19.697], [-2.526, 3.74, 19.779], [-5.897, 7.139, 19.703], [-0.255, 6.017, 19.746], [-0.819, 2.06, 21.632], [-4.205, 5.44, 21.572], [1.383, 4.348, 21.664], [-6.397, 3.229, 21.601], [-6.972, 6.06, 22.667], [-1.415, 4.88, 22.559], [-4.742, 8.225, 22.557], [-3.568, 2.676, 22.689]]}}, {"contact_face": "(0001)", "contact_strains_percent": [-1.2, -5.0], "area_angstrom2": 99.8, "formula": "Cd20Hf76Te45Zn20", "electron_barrier_eV": 0.33, "hole_barrier_eV": 1.15, "interface_energy_J_per_m2": 0.24, "rough_electron_barriers_at_the_semiconductors_upper_and_lower_faces_from_the_field_in_its_middle_eV": [0.47, 0.18], "k_mesh": [4, 2, 1], "largest_force_eV_per_angstrom": 0.113, "relaxation_settled": true, "thickest_mixed_layer_angstrom": 0.4, "contact_atoms": 76, "contact_atoms_over_3.6_angstrom_from_the_semiconductors": 48, "structure_from_the_learned_potential": {"lattice_angstrom": [[4.468, 4.468, 0.0], [-13.403, 8.936, 0.0], [-1.991, 3.791, 42.636]], "species": ["Hf", "Hf", "Hf", "Hf", "Hf", "Hf", "Hf", "Hf", "Hf", "Hf", "Hf", "Hf", "Hf", "Hf", "Hf", "Hf", "Hf", "Hf", "Hf", "Hf", "Hf", "Hf", "Hf", "Hf", "Te", "Te", "Te", "Cd", "Hf", "Te", "Hf", "Cd", "Te", "Cd", "Cd", "Cd", "Te", "Te", "Te", "Te", "Te", "Zn", "Zn", "Zn", "Zn", "Zn", "Te", "Te", "Te", "Te", "Te", "Cd", "Cd", "Cd", "Cd", "Cd", "Te", "Te", "Te", "Te", "Te", "Zn", "Zn", "Zn", "Zn", "Zn", "Te", "Te", "Te", "Te", "Te", "Cd", "Cd", "Cd", "Cd", "Cd", "Te", "Te", "Te", "Te", "Te", "Zn", "Zn", "Zn", "Zn", "Zn", "Te", "Te", "Te", "Te", "Te", "Cd", "Cd", "Cd", "Cd", "Cd", "Te", "Te", "Te", "Te", "Te", "Zn", "Zn", "Hf", "Zn", "Te", "Hf", "Te", "Zn", "Te", "Te", "Zn", "Te", "Hf", "Hf", "Hf", "Hf", "Hf", "Hf", "Hf", "Hf", "Hf", "Hf", "Hf", "Hf", "Hf", "Hf", "Hf", "Hf", "Hf", "Hf", "Hf", "Hf", "Hf", "Hf", "Hf", "Hf", "Hf", "Hf", "Hf", "Hf", "Hf", "Hf", "Hf", "Hf", "Hf", "Hf", "Hf", "Hf", "Hf", "Hf", "Hf", "Hf", "Hf", "Hf", "Hf", "Hf", "Hf", "Hf", "Hf", "Hf"], "cartesian_positions_angstrom": [[1.104, 2.441, -17.448], [-6.353, 9.898, -17.425], [-8.546, 7.706, -17.388], [-5.604, 6.917, -17.329], [-2.664, 6.166, -17.316], [3.316, 4.669, -17.359], [0.333, 5.428, -17.296], [-3.374, 9.201, -17.286], [-1.906, 3.203, -17.269], [-11.586, 8.435, -17.323], [-4.88, 3.908, -17.255], [-9.32, 10.665, -17.328], [-10.204, 7.102, -15.002], [-0.506, 1.915, -14.96], [1.579, 4.045, -14.908], [-4.375, 5.603, -14.78], [-2.185, 7.81, -14.78], [-5.121, 8.61, -14.776], [-1.328, 4.919, -14.753], [-8.036, 9.442, -14.802], [-10.972, 10.133, -14.769], [-3.533, 2.581, -14.661], [-7.308, 6.433, -14.661], [-8.799, 12.376, -14.678], [2.759, 5.242, -12.605], [-11.247, 8.173, -12.475], [-2.972, 4.466, -12.331], [0.84, 2.641, -12.325], [-4.815, 10.483, -12.246], [-6.901, 8.484, -12.271], [-4.29, 7.175, -12.177], [-0.706, 6.456, -12.2], [-6.639, 4.832, -12.187], [-9.441, 10.764, -12.126], [-2.177, 2.442, -10.195], [-6.704, 6.723, -9.818], [0.415, 2.321, -9.408], [-0.277, 6.658, -9.327], [-8.829, 11.142, -9.403], [-9.332, 6.66, -9.284], [-4.08, 6.762, -9.224], [-8.995, 9.058, -7.87], [-4.462, 4.438, -7.821], [-4.478, 8.978, -7.754], [0.027, -0.064, -7.935], [0.031, 4.447, -7.824], [-11.169, 8.936, -6.376], [-2.234, 8.936, -6.376], [-6.702, 8.936, -6.376], [2.234, 4.468, -6.376], [-2.234, 4.468, -6.376], [-6.702, 11.169, -4.653], [-2.234, 6.702, -4.653], [-6.702, 6.702, -4.653], [-11.169, 11.169, -4.653], [-2.234, 2.234, -4.653], [-8.936, 6.702, -2.929], [0.0, 6.702, -2.929], [-4.468, 6.702, -2.929], [-8.936, 11.169, -2.929], [0.0, 2.234, -2.929], [-8.936, 8.936, -1.464], [-4.468, 4.468, -1.464], [-4.468, 8.936, -1.464], [0.0, 0.0, -1.464], [0.0, 4.468, -1.464], [-11.169, 8.936, 0.0], [-2.234, 8.936, 0.0], [-6.702, 8.936, 0.0], [2.234, 4.468, 0.0], [-2.234, 4.468, 0.0], [-6.702, 11.169, 1.724], [-2.234, 6.702, 1.724], [-6.702, 6.702, 1.724], [-11.169, 11.169, 1.724], [-2.234, 2.234, 1.724], [-8.936, 6.702, 3.447], [0.0, 6.702, 3.447], [-4.468, 6.702, 3.447], [-8.936, 11.169, 3.447], [0.0, 2.234, 3.447], [-8.936, 8.936, 4.912], [-4.468, 4.468, 4.912], [-4.468, 8.936, 4.912], [0.0, 0.0, 4.912], [0.0, 4.468, 4.912], [-11.169, 8.936, 6.376], [-2.234, 8.936, 6.376], [-6.702, 8.936, 6.376], [2.234, 4.468, 6.376], [-2.234, 4.468, 6.376], [-6.545, 11.181, 8.064], [-2.235, 6.695, 8.249], [-6.647, 6.686, 8.083], [-11.148, 11.178, 8.012], [-2.556, 2.261, 8.064], [-0.092, 2.444, 9.524], [-8.873, 10.896, 9.651], [-0.028, 6.482, 9.992], [-8.829, 6.778, 9.9], [-4.617, 6.42, 10.026], [-0.067, -0.012, 10.219], [-4.592, 8.86, 10.85], [0.045, 1.748, 12.34], [0.5, 7.061, 12.557], [2.105, 4.107, 12.432], [-8.572, 11.876, 12.473], [-10.812, 9.418, 12.578], [-8.518, 7.252, 12.624], [-1.586, 4.239, 12.664], [-6.674, 9.53, 12.634], [-4.974, 5.937, 12.807], [-2.779, 8.153, 12.834], [-4.617, 9.922, 14.854], [-0.976, 6.302, 14.878], [-10.555, 11.437, 14.889], [-3.256, 4.018, 15.014], [-6.92, 7.69, 14.986], [2.147, 5.632, 14.902], [-12.75, 9.239, 14.975], [-0.08, 3.293, 15.025], [-9.846, 8.36, 15.098], [-6.109, 4.87, 15.161], [-3.991, 7.012, 15.213], [-7.647, 10.731, 15.201], [0.413, 5.017, 17.452], [-2.578, 5.705, 17.522], [-4.838, 3.467, 17.548], [-6.296, 9.399, 17.524], [3.347, 4.196, 17.48], [-8.557, 7.155, 17.568], [-3.34, 8.701, 17.633], [-1.82, 2.756, 17.508], [1.131, 1.982, 17.555], [-9.326, 10.14, 17.598], [-5.58, 6.454, 17.702], [-11.546, 7.93, 17.648], [-0.144, 3.289, 20.119], [-10.569, 11.464, 20.103], [2.089, 5.512, 20.094], [-12.817, 9.232, 20.114], [-9.837, 8.474, 20.196], [-6.872, 7.73, 20.177], [-3.874, 6.985, 20.213], [-7.601, 10.7, 20.19], [-4.637, 9.956, 20.158], [-6.119, 4.747, 20.211], [-3.134, 4.01, 20.121], [-0.895, 6.239, 20.105], [1.13, 1.998, 22.669], [-9.305, 10.177, 22.741], [3.36, 4.231, 22.661], [-11.531, 7.935, 22.738], [-8.562, 7.19, 22.748], [-5.58, 6.454, 22.776], [-2.598, 5.707, 22.674], [-6.331, 9.41, 22.734], [-3.342, 8.683, 22.759], [-4.824, 3.483, 22.675], [-1.841, 2.74, 22.705], [0.401, 4.97, 22.68]]}, "structure_relaxed_in_r2scan": {"lattice_angstrom": [[4.468, 4.468, 0.0], [-13.403, 8.936, 0.0], [-2.111, 3.734, 42.778]], "species": ["Hf", "Hf", "Hf", "Hf", "Hf", "Hf", "Hf", "Hf", "Hf", "Hf", "Hf", "Hf", "Hf", "Hf", "Hf", "Hf", "Hf", "Hf", "Hf", "Hf", "Hf", "Hf", "Hf", "Hf", "Te", "Te", "Te", "Cd", "Hf", "Te", "Hf", "Cd", "Te", "Cd", "Cd", "Cd", "Te", "Te", "Te", "Te", "Te", "Zn", "Zn", "Zn", "Zn", "Zn", "Te", "Te", "Te", "Te", "Te", "Cd", "Cd", "Cd", "Cd", "Cd", "Te", "Te", "Te", "Te", "Te", "Zn", "Zn", "Zn", "Zn", "Zn", "Te", "Te", "Te", "Te", "Te", "Cd", "Cd", "Cd", "Cd", "Cd", "Te", "Te", "Te", "Te", "Te", "Zn", "Zn", "Zn", "Zn", "Zn", "Te", "Te", "Te", "Te", "Te", "Cd", "Cd", "Cd", "Cd", "Cd", "Te", "Te", "Te", "Te", "Te", "Zn", "Zn", "Hf", "Zn", "Te", "Hf", "Te", "Zn", "Te", "Te", "Zn", "Te", "Hf", "Hf", "Hf", "Hf", "Hf", "Hf", "Hf", "Hf", "Hf", "Hf", "Hf", "Hf", "Hf", "Hf", "Hf", "Hf", "Hf", "Hf", "Hf", "Hf", "Hf", "Hf", "Hf", "Hf", "Hf", "Hf", "Hf", "Hf", "Hf", "Hf", "Hf", "Hf", "Hf", "Hf", "Hf", "Hf", "Hf", "Hf", "Hf", "Hf", "Hf", "Hf", "Hf", "Hf", "Hf", "Hf", "Hf", "Hf"], "cartesian_positions_angstrom": [[1.172, 2.48, -17.494], [-6.291, 9.9, -17.445], [-8.467, 7.728, -17.403], [-5.541, 6.945, -17.348], [-2.572, 6.205, -17.409], [3.376, 4.685, -17.416], [0.398, 5.47, -17.332], [-3.303, 9.23, -17.271], [-1.844, 3.25, -17.324], [-11.533, 8.47, -17.354], [-4.798, 3.931, -17.337], [-9.245, 10.687, -17.35], [-10.162, 7.121, -15.038], [-0.447, 1.94, -15.013], [1.655, 4.066, -14.954], [-4.257, 5.653, -14.893], [-2.066, 7.812, -14.847], [-5.057, 8.632, -14.746], [-1.246, 4.917, -14.796], [-7.975, 9.46, -14.815], [-10.929, 10.171, -14.815], [-3.469, 2.614, -14.726], [-7.215, 6.47, -14.639], [-8.755, 12.409, -14.735], [2.818, 5.304, -12.646], [-11.28, 8.263, -12.492], [-2.986, 4.499, -12.398], [0.832, 2.754, -12.399], [-4.881, 10.552, -12.31], [-6.914, 8.478, -12.26], [-4.388, 7.099, -12.204], [-0.652, 6.463, -12.264], [-6.782, 4.774, -12.211], [-9.407, 10.805, -12.212], [-2.16, 2.411, -10.197], [-6.675, 6.66, -9.816], [0.434, 2.33, -9.42], [-0.254, 6.677, -9.322], [-8.827, 11.144, -9.425], [-9.323, 6.666, -9.305], [-4.023, 6.741, -9.244], [-8.995, 9.06, -7.893], [-4.462, 4.454, -7.828], [-4.484, 8.969, -7.795], [0.024, -0.074, -7.957], [0.029, 4.444, -7.838], [-11.169, 8.936, -6.376], [-2.234, 8.936, -6.376], [-6.702, 8.936, -6.376], [2.234, 4.468, -6.376], [-2.234, 4.468, -6.376], [-6.702, 11.169, -4.653], [-2.234, 6.702, -4.653], [-6.702, 6.702, -4.653], [-11.169, 11.169, -4.653], [-2.234, 2.234, -4.653], [-8.936, 6.702, -2.929], [0.0, 6.702, -2.929], [-4.468, 6.702, -2.929], [-8.936, 11.169, -2.929], [0.0, 2.234, -2.929], [-8.936, 8.936, -1.464], [-4.468, 4.468, -1.464], [-4.468, 8.936, -1.464], [0.0, 0.0, -1.464], [0.0, 4.468, -1.464], [-11.169, 8.936, 0.0], [-2.234, 8.936, 0.0], [-6.702, 8.936, 0.0], [2.234, 4.468, 0.0], [-2.234, 4.468, 0.0], [-6.702, 11.169, 1.724], [-2.234, 6.702, 1.724], [-6.702, 6.702, 1.724], [-11.169, 11.169, 1.724], [-2.234, 2.234, 1.724], [-8.936, 6.702, 3.447], [0.0, 6.702, 3.447], [-4.468, 6.702, 3.447], [-8.936, 11.169, 3.447], [0.0, 2.234, 3.447], [-8.936, 8.936, 4.912], [-4.468, 4.468, 4.912], [-4.468, 8.936, 4.912], [0.0, 0.0, 4.912], [0.0, 4.468, 4.912], [-11.169, 8.936, 6.376], [-2.234, 8.936, 6.376], [-6.702, 8.936, 6.376], [2.234, 4.468, 6.376], [-2.234, 4.468, 6.376], [-6.556, 11.182, 8.08], [-2.239, 6.689, 8.267], [-6.659, 6.684, 8.098], [-11.158, 11.179, 8.047], [-2.507, 2.251, 8.091], [-0.087, 2.492, 9.566], [-8.863, 10.923, 9.67], [-0.019, 6.629, 9.984], [-8.836, 6.802, 9.917], [-4.618, 6.42, 10.015], [-0.058, 0.021, 10.262], [-4.61, 8.868, 10.809], [0.013, 1.719, 12.428], [0.504, 7.01, 12.596], [2.105, 4.068, 12.509], [-8.584, 11.905, 12.529], [-10.841, 9.402, 12.581], [-8.552, 7.246, 12.649], [-1.566, 4.294, 12.706], [-6.669, 9.523, 12.662], [-5.068, 5.957, 12.802], [-2.816, 8.108, 12.839], [-4.617, 9.878, 14.906], [-0.986, 6.277, 14.927], [-10.6, 11.376, 14.933], [-3.261, 3.96, 15.041], [-6.92, 7.639, 14.996], [2.121, 5.574, 15.008], [-12.773, 9.211, 15.028], [-0.125, 3.267, 15.1], [-9.878, 8.337, 15.086], [-6.109, 4.834, 15.158], [-4.001, 6.968, 15.21], [-7.66, 10.71, 15.248], [0.371, 4.99, 17.515], [-2.607, 5.648, 17.534], [-4.868, 3.424, 17.566], [-6.309, 9.358, 17.537], [3.317, 4.149, 17.514], [-8.593, 7.128, 17.571], [-3.357, 8.678, 17.645], [-1.858, 2.701, 17.584], [1.102, 1.957, 17.591], [-9.367, 10.101, 17.622], [-5.605, 6.417, 17.71], [-11.562, 7.915, 17.695], [-0.186, 3.251, 20.206], [-10.61, 11.422, 20.174], [2.045, 5.469, 20.185], [-12.863, 9.191, 20.178], [-9.877, 8.44, 20.262], [-6.911, 7.695, 20.196], [-3.909, 6.954, 20.247], [-7.644, 10.66, 20.255], [-4.672, 9.934, 20.185], [-6.152, 4.718, 20.251], [-3.176, 3.971, 20.174], [-0.938, 6.204, 20.159], [1.095, 1.962, 22.746], [-9.336, 10.143, 22.843], [3.329, 4.19, 22.747], [-11.555, 7.904, 22.84], [-8.593, 7.167, 22.797], [-5.619, 6.422, 22.838], [-2.641, 5.669, 22.746], [-6.364, 9.384, 22.786], [-3.375, 8.652, 22.825], [-4.866, 3.447, 22.744], [-1.881, 2.696, 22.796], [0.367, 4.934, 22.78]]}}], "notes_on_the_results": {"notes": ["in cells 1, 2, 3 and 4 the two interfaces together are rich in the semiconductor's anions, as the search could choose among a face's endings and add atoms; a real contact with fewer to draw on could have another barrier", "in 1 of its 4 cells the two crystals have mixed, so the interface isn't abrupt: the barrier there is that of the mixed layer found, and not of the contact's own crystal and face, and the interface energy includes the heat of that reaction, as far as this thin cell and short search let it go", "the search could add or remove atoms at the chemical potentials given, as if from a reservoir, and the interface energy includes what that gained; had the two crystals been their only source, with pure elements left over or the alloy's proportions shifted, the same cells would give 0.50 J/m², or less if those elements reacted in turn", "along (001) this ordered alloy is a stack of pure planes, and the search tried only three of each face's four endings, so which parent compound's layer meets the contact, and a surplus of up to a plane, may come from that limit or from only a slight preference"]}, "run_times": ["structure search with the learned potential PET-MAD, 4 runs (89 to 161 atoms): 604 to 1,005 s each on 16 vCPUs (AMD EPYC).", "r²SCAN relaxation in our DFT code, 3 runs (89 to 145 atoms): 198 to 457 s each on 16 vCPUs (AMD EPYC, Intel Xeon).", "r²SCAN single point in our DFT code (145 atoms): 1,145 s on 60 vCPUs (AMD EPYC).", "r²SCAN single point in our DFT code, 2 runs (141 to 161 atoms): 162 to 199 s each on 60 vCPUs (AMD EPYC).", "r²SCAN single point in our DFT code (89 atoms): 153 s on 16 vCPUs (AMD EPYC).", "r²SCAN relaxation in our DFT code (161 atoms): 557 s on 60 vCPUs (AMD EPYC)."]}